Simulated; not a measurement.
{"formula": "Ge3(PO4)F3", "space_group": "P1", "property": "surface energy and band edges", "of": {"face": "(0 1 -1)", "terminations": ["F, with Ge at 0.61 Å beneath it as cut", "Ge, with F at 0.09 Å beneath it as cut"]}, "method": {"name": "r²SCAN on a slab", "program": "dft"}, "notes": ["The cut breaks 6.4 Ge–F (1.98 to 2.06 Å) bonds per nm², for the two new faces together.", "The slab's two sides differ, so its energy and stress are their means, and any pair of numbers is in the order of the terminations.", "The slab is bare and stoichiometric. A learned potential (PET-OMat) chose its cut.", "The remaining notes are on the crystal's structure and ground state.", "The gap in r²SCAN is typically 20 to 30% too narrow, by our tests."], "caution": "Some of these results are doubtful; see the notes after them.", "structure": {"cell": {"a": 4.625, "b": 6.728, "c": 6.973, "alpha": 113.21, "beta": 104.53, "gamma": 102.87}, "sites": [["Ge", "1a", 0, 0, 0], ["Ge", "1a", 0.0281, 0.4015, 0.6592], ["Ge", "1a", 0.7539, 0.6857, 0.3051], ["P", "1a", 0.4536, -0.0039, 0.6116], ["O", "1a", 0.0987, 0.9638, 0.5747], ["O", "1a", 0.4508, 0.788, 0.4095], ["O", "1a", 0.6089, 0.9953, 0.8337], ["O", "1a", 0.6142, 0.2257, 0.62], ["F", "1a", 0.2047, 0.4433, 0.9397], ["F", "1a", 0.76, 0.8808, 0.1537], ["F", "1a", 0.8916, 0.6817, 0.7885]], "relaxed_in": "r²SCAN", "starting_structure": "a calculated one from the Alexandria database", "slab": {"atoms": 33, "thickness_A": 17.1, "surface_cell": {"a": 4.62, "b": 6.95, "gamma": 101.4}}}, "values": {"mean_surface_energy_J_per_m2": null, "ionisation_energy_eV": null, "electron_affinity_eV": null}, "ground_state": {"method": "r²SCAN", "program": "dft", "energy_above_hull_meV_per_atom": 16, "magnetic_order": "none"}, "notes_on_the_results": {"notes": ["As cut, the slab has an electric field inside, from a polar cut or from charge that passes between its sides, and it wasn't relaxed. Another termination of this face needn't have one. Such a field tilts a slab's levels, and makes its energy depend on its thickness. So its figures are unreliable, and none is given as a value."], "on_the_method": {"known_error": "None applies, since it gives no value."}}, "run_times": {"this_property": ["The learned potential PET-OMat, first guess at the structure, which DFT may not use (11 atoms): 14 s on 4 vCPUs (AMD EPYC).", "The learned potential PET-OMat, screening and relaxations of candidate slabs, 5 runs (at most 128 atoms): from 2.8 min (1 face) to 10 min (13 faces) on 16 vCPUs (AMD EPYC), summing to 22 min.", "r²SCAN single point, 20 runs: from 8 s (22 atoms, 45 k-points) to 5.1 min (66 atoms, 60 k-points, cell with vacuum) on 16 vCPUs, summing to 20 min.", "r²SCAN single point, 5 runs (11 atoms): from 12 s (75 k-points) to 27 s (72 k-points) on 4 vCPUs, summing to 87 s.", "r²SCAN relaxation in a fixed cell, 2 runs (9 k-points, cell with vacuum, 9 steps): 38 s (44 atoms) and 73 s (66 atoms) on 16 vCPUs (AMD EPYC).", "r²SCAN single point with band energies (66 atoms, 9 k-points, bands at 20 k-points, cell with vacuum): 66 s on 16 vCPUs (AMD EPYC).", "r²SCAN single point with band energies, 2 runs (11 atoms, bands at 1 k-point): 10 s (36 k-points) and 10 s (45 k-points) on 4 vCPUs (AMD EPYC).", "HSE06 single point with band energies (11 atoms, 36 k-points, bands at 7 k-points): 13 s on 16 vCPUs (AMD EPYC).", "HSE06 single point (44 atoms, 4 k-points, cell with vacuum): 53 s on 16 vCPUs (Intel Xeon).", "Together these used 12 vCPU-hours.", "These runs were for 7 cuts of its faces together."]}}